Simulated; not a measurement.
{"formula": "Li2MgPaTe4", "space_group": "P2/m", "property": "refractive index and optical absorption", "method": {"name": "r²SCAN+rVV10 by independent particles, moved to HSE06's gap, without excitons, local fields, phonons or spin–orbit coupling", "program": "dft"}, "notes": ["The remaining notes are on the crystal's structure and ground state.", "Few compounds of Pa have been made, so a missing competing phase is likelier than usual.", "A partly filled 5f shell has several states in r²SCAN, and a calculation can end in one that is up to 0.1 eV per atom above the lowest, with another gap and another ranking of the magnetic orders. In our tests, r²SCAN's volumes for metals with moments on uranium, plutonium or americium ran from 6% too small to 15% too large.", "The ground state's moments on protactinium are the spins alone, without the orbital moments that spin–orbit coupling brings. The real moments on protactinium, and their order, may be quite different, and in many such metals they vanish.", "The ground state's two gaps alone don't show whether spin–orbit coupling has inverted the bands.", "r²SCAN+rVV10 can choose the wrong magnetic order, or give one to a crystal that really has none."], "caution": "Some of these results are doubtful; see the notes after them.", "values": {"refractive_index_at_589_nm": null, "onset_of_direct_absorption_at_1_per_μm_eV": null}, "structure": {"cell": {"a": 7.374, "b": 4.243, "c": 7.424, "beta": 108.93}, "sites": [["Li", "1a", 0, 0, 0], ["Li", "1e", 0.5, 0.5, 0], ["Mg", "1f", 0, 0.5, 0.5], ["Pa", "1g", 0.5, 0, 0.5], ["Te", "2m", 0.2401, 0, 0.7444], ["Te", "2n", 0.2426, 0.5, 0.2394]], "relaxed_in": "r²SCAN+rVV10", "starting_structure": "a calculated one from the Alexandria database"}, "ground_state": {"method": "r²SCAN+rVV10", "program": "dft", "energy_above_hull_meV_per_atom": 24, "magnetic_order": "antiferromagnetic", "kind_of_order_is_decided_in_this_method": false}, "notes_on_the_results": {"notes": ["The unshifted direct gap is under 0.15 eV. The dipoles grow as one over that gap, and a shift doesn't shrink them, so the absorption near the edge can be far too high. So none of the figures in these notes is given as a value.", "Optical spectrum by independent particles, in the DFT code with r²SCAN+rVV10, without excitons, local fields, phonons or spin–orbit coupling. Every transition is moved up by 1.46 eV, which makes the least direct gap 1.58 eV, as in HSE06. The band gap in HSE06 is 1.52 eV, and without phonons nothing is absorbed between the two.", "The transition across r²SCAN+rVV10's least direct gap is weak: its Kane energy 2|p|²/m is 0.81 eV, as a mean over polarisations. The first one at that point whose mean Kane energy is 1 eV or more lies 2.78 eV higher. But absorption is strong just above that gap, from transitions at other k-points, so this one doesn't describe the edge, which is given no Kane energy.", "Averaged over polarisations, absorption reaches 1 per μm (10⁴ cm⁻¹) at 1.58 eV, which is 0.06 eV above the band gap of 1.52 eV, and 10 per μm at 1.58 eV. At 589 nm (2.10 eV) it is 20 per μm.", "Some polarisation reaches 1 per μm at 1.58 eV, and at 2.37 eV all of them do, a spread of 0.79 eV. The first polarisation lies along b and the last at 35° from a, 90° apart.", "Up to 9 eV, the mean ε₂, smoothed by 0.1 eV, has peaks of 27 at 1.7 eV, 4.2 at 2.2 eV, 8.6 at 4.8 eV and 14 at 7.0 eV.", "With the ions held, the mean permittivity is 10.29 in the static limit, for a long-wave index of 3.21 and a birefringence of 1.497. At 589 nm the mean refractive index is 2.25 (1.91 along b, 2.85 at 25° from c and 3.14 at 44° from a), with a birefringence of 1.230. That photon's energy lies above the direct gap, so the index there is the real part of a complex one, and can change fast with the wavelength. The mean index rises by 1.4908 from 656 to 486 nm, for an Abbe number of 0.8, which doesn't count, since the crystal absorbs at or near those wavelengths.", "Sunlight (AM1.5G) offers 28.4 mA/cm² above the band gap of 1.52 eV, of which a film 500 nm thick on a mirror, with no reflection at its front, absorbs 26.3 by direct transitions. With only the radiative loss of a perfect absorber with that gap, the film's efficiency would be 29.5%.", "The shift exceeds the gap that it corrects, so the strength of the absorption near the edge is uncertain. In a magnet one shift for all transitions is crude, and those within an ion's own shell, which colour many such crystals, are missing. With Pa, spin–orbit coupling could lower the edge by anything from almost nothing to about 1.2 eV, and no value from this spectrum is corrected for that. If p, d or f levels of Pa and Te form a band edge, spin–orbit coupling mixes them, which can brighten a weak or forbidden transition, though not one that parity forbids, and can shrink the spread between polarisations. r²SCAN+rVV10 misplaces the f levels of Pa, so the transitions from or to them are unreliable.", "The remaining notes are on the crystal's structure and ground state.", "The magnetic order is undecided, since the lowest states are too close to rank with confidence.", "In r²SCAN+rVV10, a gap as narrow as this crystal's is often half the real one, or less."], "on_the_method": {"known_error": "Our tests don't cover a spectrum that fails its checks."}}, "run_times": {"this_property": ["HSE06 single point with band energies, 2 runs (16 atoms, 18 k-points, bands at 6 k-points, spin-polarised): 6.7 to 10 min each on 16 vCPUs (Intel Xeon).", "PBEsol+U single point, 3 runs (16 atoms, 6 k-points, spin-polarised): 10 to 93 s each on 4 vCPUs (Intel Xeon), summing to 3.0 min.", "PBEsol+U search for the lowest filling of the orbitals (16 atoms, 6 k-points, spin-polarised, light settings): 5.1 min on 4 vCPUs (Intel Xeon).", "r²SCAN+rVV10 single point with independent-particle optics, 2 runs (16 atoms, 216 k-points, spin-polarised): 75 s (1 k-point for the optics, 45 empty bands) and 3.9 h (103 empty bands, k·p interpolation between the k-points) on 16 vCPUs (Intel Xeon).", "Together these used 67 vCPU-hours."]}}